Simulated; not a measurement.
{"formula": "SrBi2IrO6", "space_group": "P2_1/c", "property": "band gap and magnetic moments under pressure", "method": {"name": "r²SCAN, from cells of slightly less and more volume with the shape and atoms relaxed, at 0 K", "program": "The DFT code (and the DFT code for the ground state's spin–orbit coupling)", "known_error": "In our tests of r²SCAN on nine mostly stiff crystals without moments, the gap's dE/d ln V was on average 1.0 eV from the measured one and its dE/dP 7 meV per GPa, though a soft crystal's error per GPa can be many times that, and those tests say nothing of a magnet's slopes."}, "notes": ["The slopes leave out spin–orbit coupling, which can change them.", "The remaining notes are on the crystal's structure and ground state.", "The magnetic orders were compared without spin–orbit coupling, which is strong on Ir, and can change which is lowest.", "r²SCAN can choose the wrong magnetic order, or give one to a crystal that really has none."], "caution": "The crystal's structure or ground state is in some doubt; see the notes after the results.", "structure": {"cell": {"a": 5.643, "b": 6.397, "c": 9.87, "beta": 123.76}, "sites": [["Sr", "2a", 0, 0, 0], ["Bi", "4e", 0.2244, 0.0568, 0.7179], ["Ir", "2d", 0.5, 0, 0.5], ["O", "4e", 0.1673, 0.0954, 0.2843], ["O", "4e", 0.1916, 0.6494, 0.0125], ["O", "4e", 0.4109, 0.2315, 0.6014]], "relaxed_in": "r²SCAN", "starting_structure": "a calculated one from the Alexandria database"}, "values": {"gap_slope_with_pressure_meV_per_GPa": -37.7, "gap_slope_with_log_volume_eV": 2.81, "least_direct_gap_slope_with_log_volume_eV": 2.55, "log_moment_slope_with_log_volume": -0.05, "hydrostatic_bulk_modulus_GPa": 74.4}, "ground_state": {"method": "r²SCAN", "program": "The DFT code, and the DFT code for spin–orbit coupling, in r²SCAN's locally collinear form", "energy_above_hull_meV_per_atom": 65, "band_gap_eV": 0.36, "band_gap_with_spin_orbit_eV": 0.33, "magnetic_order": "antiferromagnetic"}, "notes_on_the_results": {"notes": ["With 1% less and more volume (steps of 0.01 in ln V), and the shape and atoms relaxed, in the same magnetic order, the pressure changes by +0.77 and −0.72 GPa, which is a bulk modulus of 74.4 GPa. Each 1% of volume changes a by 0.24%, b by 0.27% and c by 0.32%, and the angles too.", "The r²SCAN gap changes by −28 meV when squeezed and by +28 meV when stretched, so dE/d ln V is 2.81 eV and dE/dP is −37.7 meV per GPa.", "The least direct gap changes by −26 meV when squeezed and by +25 meV when stretched, so its dE/d ln V is 2.55 eV and its dE/dP is −34.2 meV per GPa.", "The integral of the spin density's size, which is 0.10 μB per atom, changes by +0.05% when squeezed and by −0.05% when stretched, so d ln m/d ln V is −0.05.", "The remaining notes are on the crystal's structure and ground state.", "Without a U, the gap in r²SCAN of a compound with moments on an open d shell can be several times too narrow.", "The two runs' gaps are 0.33 eV with the coupling and 0.37 eV without it. The gap with the coupling is given as it stands, so its difference from the ground state's own gap includes the change of PAW data. With the coupling, single spins ended up to 15° from their starting order and axis, so its changes include that. The spins' common axis was held where it started, and another may be lower in energy.", "With spin–orbit coupling, Ir's spin density can point many ways within each atom, and r²SCAN has no unique form for that. The run with it takes the locally collinear form, which follows the spin's direction at each point. The gap and Ir's spin can depend strongly on that choice, and on the code. The projected form, which is the DFT code's default and takes only the spin along one axis, tends to give narrower gaps, and the multicollinear form wider ones. None is known to be the most accurate."]}, "run_times": {"this_property": ["r²SCAN relaxation in a fixed cell, 7 runs (40 atoms, 72 k-points, spin-polarised): from 43 s (1 step) to 2.7 min (7 steps) on 16 vCPUs (AMD EPYC), summing to 13 min.", "r²SCAN single point with band energies, 3 runs (40 atoms, 72 k-points, bands at 45 k-points, spin-polarised): 57 to 70 s each on 16 vCPUs (AMD EPYC), summing to 3.2 min.", "Together these used 4.4 vCPU-hours."]}}